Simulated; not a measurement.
{"formula": "AlVO4", "space_group": "C2/m", "property": "effective masses", "method": {"name": "r²SCAN without spin–orbit coupling or phonons, as the bare bands' conductivity masses, averaged over each edge's carriers at 300 K", "program": "The DFT code and BoltzTraP2 26.3.1"}, "notes": ["A carrier's mass is the harmonic mean over directions.", "The distance to the next band is the least at one k-point, among the states within 0.1 eV of the edge.", "Coordinates of k are in the reciprocal axes of the conventional cell.", "The remaining notes are on the crystal's structure and ground state.", "In our tests on thirteen oxides of pentavalent V, the gap in r²SCAN was from 13% narrower than the measured one to 30% wider, and more often wider."], "caution": "Some of these results are doubtful; see the notes after them.", "values": {"electron_mass_mₑ": 4.1, "electron_masses_by_direction_mₑ": {"along b": 1.5, "at 11° from the normal to the bc plane": 20, "at 11° from c": 45}, "electron_density_of_states_mass_mₑ": 15, "effective_density_of_conduction_states_at_300_K_per_cm3": 1.4e+21, "conduction_bottom_at": "near k = (0.97, 0.36, −0.03)", "distance_to_the_next_conduction_band_eV": 0.09, "hole_mass_mₑ": 3.8, "hole_masses_by_direction_mₑ": {"at 23° from the normal to the ab plane": 2.3, "along b": 4.6, "at 23° from a": 6.8}, "hole_density_of_states_mass_mₑ": 8.8, "effective_density_of_valence_states_at_300_K_per_cm3": 6.6e+20, "valence_top_at": "near k = (0.98, 0.43, −0.49)", "distance_to_the_next_valence_band_eV": 0.09}, "structure": {"cell": {"a": 11.665, "b": 3.601, "c": 6.372, "beta": 107.87}, "sites": [["Al", "4i", 0.2053, 0, 0.3179], ["V", "4i", 0.1012, 0, 0.7386], ["O", "4i", 0.0515, 0, 0.3465], ["O", "4i", 0.1405, 0, 0.0088], ["O", "4i", 0.2616, 0, 0.6476], ["O", "4i", 0.3667, 0, 0.3027]], "relaxed_in": "r²SCAN", "starting_structure": "a calculated one from the Alexandria database"}, "ground_state": {"method": "r²SCAN", "program": "dft", "energy_above_hull_meV_per_atom": 11, "magnetic_order": "none"}, "notes_on_the_results": {"notes": ["HSE06 puts the conduction bottom near k = (0.63, 0, 0.14), so the electrons' masses may differ from these.", "The remaining notes are on the crystal's structure and ground state.", "The crystal lies 11 meV per atom above another structure of this formula, one from the Materials Project in space group P-1."], "on_the_method": {"known_error": "We have no test on bands as narrow as its electrons' and holes', whose masses depend strongly on the functional, and whose real carriers often hop as small polarons."}}, "run_times": {"this_property": ["r²SCAN single point with band energies, 2 runs (12 atoms, 80 k-points): 6 s (bands at 2 k-points) and 9 s (bands at 121 k-points) on 4 vCPUs (AMD EPYC).", "r²SCAN single point with band energies, 4 runs (12 atoms, 80 k-points): from 5 s (bands at 260 k-points) to 9 s (bands at 320 k-points) on 16 vCPUs (AMD EPYC), summing to 30 s.", "BoltzTraP2, band interpolation and Boltzmann transport (12 atoms, 6 bands, 649 irreducible k-points): 9 s on 4 vCPUs (AMD EPYC).", "Together these used 9.6 vCPU-minutes."]}}